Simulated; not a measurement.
{"title": "On LaF₃(0001), one La atom takes 2 OiPr in exchange for the surface's halide", "sort": "ligand exchange", "process": "A model of a step in thermal atomic layer etching. Materials and reagents are varied systematically, so this pair needn't be a known or workable etch.", "surface": "LaF₃(0001). The reacting atom is one of the top La atoms, chosen for its low coordination. It starts with 9 F as neighbours, of which no F is terminal.", "notation": "Each energy is that of its equation's right side less the left, so it's negative where energy is released. What isn't in square brackets is a gas. OiPr is isopropoxide.", "series": [{"series": "On fluorides and fluorinated surfaces, a metal atom takes 2 OiPr in exchange for the surface's halide", "what_changes": "the surface", "here": "LaF₃(0001)"}, {"series": "On LaF₃(0001), one La atom takes 2 of an anionic ligand in exchange for the surface's halide", "what_changes": "the ligand", "here": "OiPr"}, {"series": "On LaF₃(0001), one La atom takes one OiPr after another", "what_changes": "their number", "here": 2}], "method": {"slab": "The slab was cut from the crystal, at r²SCAN+rVV10's lattice, as a stoichiometric and nonpolar one whose ending the learned potential PET-MAD chose. Both its sides were relaxed in r²SCAN+rVV10 before its lowest atoms were held. For this record DFT relaxed all but the 24 held atoms of the slab's 108 (La₂₇F₈₁), in a periodic cell of 12.39 by 12.39 Å at 60° (1.33 nm²) that is 30 Å high.", "dft": "Plane-wave PAW DFT in our DFT code, with a cutoff of 570 eV (around which the plane waves fade out), the Γ point alone, Gaussian smearing of 0.02 eV and a dipole correction. Each gas is one molecule in a box, at the same cutoff. Structures were converged on r²SCAN+rVV10's own forces, to 0.03 eV/Å unless a doubt says otherwise, by our optimiser, in which a learned potential only chooses the next point. Each energy is then a single point with a search for lower electronic states, magnetic ones included. The values in HSE06-D3(BJ), rev-vdW-DF2, RPBE and ωB97M-V are such single points on r²SCAN+rVV10's structures, and not those methods' own minima or saddles. RPBE has no dispersion term, so can put a state that dispersion binds, as it does a large adsorbed molecule, far too high.", "search": "Each changed surface was searched with the potential PET-MAD-S 1.6, learned from r²SCAN without spin, with D3(BJ) added, in 144 to 480 relaxations from random starts, short hot dynamics, ligands placed anew and hops of anions. Only forms in which every ligand is whole and bonded to the reacting atom, and no other metal atom has moved by over 1.6 Å, were counted. Those counts include a deeper search, from new starts and with more moves of anions, for the surface with 2 OiPr on its La atom and 2 F fewer and the surface without its La atom and 3 F. The vacancy was also searched without the limit on moves, which gained 0.1 eV at most. Molecules' shapes and spins were searched with the learned potential OrbMol-v2. DFT relaxed the lowest one or few of each, and its own lowest is given. A lower form may exist.", "crystal": "The bulk crystal is LaF₃ in the space group P-3c1, relaxed in r²SCAN+rVV10, with a 4×4×3 mesh of k-points."}, "known_errors": ["This sort missed our check against the temperatures at which chlorosilanes and TiCl₄ begin to etch fluoride powders, which tests only an order. Over 17 cases, the energy of an atom's whole removal from one flat face in r²SCAN+rVV10 put 28 of 38 like pairs (74%) in the measured order, where the mark was 75% and chance gives 50%. Those cases rest on seven slabs, and no other ligand or sort of surface was tested.", "A search with twice the effort and another seed led DFT to a form of one of the changed surfaces over 0.1 eV lower in 11 of 46 repeated cases (by up to 1.33 eV). Those repeats were made without any deeper search. On halides, slabs with 1.5 to 2.1 times the atoms changed 12 cases' energies by 0.076 eV on average (2.1% of their mean size), and by at most 0.22. VASP, on the same structures and where it found the same total moments, changed 26 cases' energies by 0.035 eV on average (1.3% of their mean size), and by at most 0.18. A finer k-mesh changed 24 cases' energies by 0.007 eV on average (0.2% of their mean size), and by at most 0.08.", "With two or more ligands on the atom, one search alone can miss a far lower form. ", "Molecules and crystals passed our check of the changes between like cases, against measured or tabulated enthalpies, which include the vibrations that these energies lack. r²SCAN+rVV10's mean errors, with their shares of the enthalpies' mean size, were 0.17 eV (5%) for 19 sublimations of halides, 0.10 eV (9%) for 13 gaseous dimers and adducts, 0.31 eV (33%) for 9 gas reactions that each exchange two to four F for Cl (half of it from InF₃ alone) and 0.33 eV (35%) for 4 reactions that form gaseous acetylacetonates. In the first two groups its values mostly lie above the enthalpies. On r²SCAN+rVV10's structures the four shares were 4, 8, 50 and 52% in HSE06-D3(BJ); 11, 10, 39 and 46% in rev-vdW-DF2; 43, 42, 41 and 53% in RPBE; 4, 5, 35 and 24% in ωB97M-V.", "Energies are electronic ones, extrapolated to no smearing, with no zero-point, thermal or entropy terms and no spin–orbit coupling. They hold for this slab and coverage, and the slab's size wasn't varied for this case.", "These are differences between minima. No barrier was calculated, nor any decomposition of the ligands, and each gas is the one written molecule, though some would condense or form larger ones."], "values": [{"quantity": "energy to take up the last ligand from its acid", "definition": "[the surface with 1 OiPr on its La atom and 1 F fewer] + iPrOH → [the surface with 2 OiPr on its La atom and 2 F fewer] + HF", "eV": {"r²SCAN+rVV10": 0.4, "HSE06-D3(BJ)": 0.29, "rev-vdW-DF2": 0.41, "RPBE": 1.13, "ωB97M-V": 0.34}, "agreement": "The 4 methods with dispersion agree on the sign, and span 0.12 eV, or 30% of r²SCAN+rVV10's value. RPBE, without dispersion, has the same sign as r²SCAN+rVV10."}, {"quantity": "energy for the atom to leave with its ligands", "definition": "[the surface with 2 OiPr on its La atom and 2 F fewer] → [the surface without its La atom and 3 F] + LaF(OiPr)₂", "eV": {"r²SCAN+rVV10": 6.82, "HSE06-D3(BJ)": 6.49, "rev-vdW-DF2": 5.75, "RPBE": 2.3, "ωB97M-V": 7.14}, "agreement": "The 4 methods with dispersion agree on the sign, and span 1.39 eV, or 20% of r²SCAN+rVV10's value. RPBE, without dispersion, has the same sign as r²SCAN+rVV10."}, {"quantity": "energy for the atom to leave as its plain halide", "definition": "[the starting surface] → [the surface without its La atom and 3 F] + LaF₃", "eV": {"r²SCAN+rVV10": 6.3, "HSE06-D3(BJ)": 5.88, "rev-vdW-DF2": 5.32, "RPBE": 3.04, "ωB97M-V": 6.5}, "agreement": "The 4 methods with dispersion agree on the sign, and span 1.18 eV, or 19% of r²SCAN+rVV10's value. RPBE, without dispersion, has the same sign as r²SCAN+rVV10."}, {"quantity": "energy of the whole removal from this site", "definition": "[the starting surface] + 2 iPrOH → [the surface without its La atom and 3 F] + LaF(OiPr)₂ + 2 HF", "eV": {"r²SCAN+rVV10": 7.59, "HSE06-D3(BJ)": 7.04, "rev-vdW-DF2": 6.53, "RPBE": 4.44, "ωB97M-V": 7.77}, "agreement": "The 4 methods with dispersion agree on the sign, and span 1.24 eV, or 16% of r²SCAN+rVV10's value. RPBE, without dispersion, has the same sign as r²SCAN+rVV10."}, {"quantity": "energy of the whole removal from the bulk crystal", "definition": "[one La atom's share of the bulk crystal] + 2 iPrOH → LaF(OiPr)₂ + 2 HF", "eV": {"r²SCAN+rVV10": 5.85, "HSE06-D3(BJ)": 5.57, "rev-vdW-DF2": 5.14, "RPBE": 3.78, "ωB97M-V": 6.0}, "agreement": "The 4 methods with dispersion agree on the sign, and span 0.86 eV, or 15% of r²SCAN+rVV10's value. RPBE, without dispersion, has the same sign as r²SCAN+rVV10."}], "states": {"about": "All of these are r²SCAN+rVV10's, unless a key names another method. An atom's number is its place in the cell, and a bonded neighbour is any atom within about 1.3 times the sum of the covalent radii. A slab's gap and edges are those of the whole thin slab at its k-points, surface states and underside included, so they aren't the material's own. Where a molecule has no bound empty level, its LUMO is a state of its box. The dipole is the whole cell's, and is positive where its positive end is on top. Numbers differ from state to state. Positions are those of the reacting atom, its ligands and their bonded neighbours, or of the atoms around a vacancy, with the vacuum along +z.", "each": [{"state": "the starting surface", "formula": "La₂₇F₈₁", "bonded_neighbours_Å": {"La27": "9 F at 2.37 to 2.97"}, "bonds_that_tie_it_to_the_surface_Å": {"La27": [2.37, 2.41, 2.42, 2.43, 2.48, 2.49, 2.51, 2.59, 2.97]}, "bader_charges_e": {"La27": 2.39}, "gap_eV": {"r²SCAN+rVV10": 6.93, "HSE06-D3(BJ)": 9.03}, "band_edges_from_the_vacuum_eV": {"r²SCAN+rVV10": {"highest_filled": -8.97, "lowest_empty": -2.04}, "HSE06-D3(BJ)": {"highest_filled": -10.04, "lowest_empty": -1.01}}, "dipole_e_Å": 0.01, "positions_Å": "La27 4.07 2.27 14.47; F65 6.55 1.16 13.26; F75 4.26 2.13 12.07; F83 3.93 4.47 13.26; F84 1.91 1.52 13.26; F85 4.13 0.00 13.67; F86 2.06 3.58 15.10; F87 6.19 3.58 14.66; F98 5.65 0.96 15.67; F99 2.54 0.83 15.67"}, {"state": "the surface with 1 OiPr on its La atom and 1 F fewer", "formula": "La₂₇C₃H₇OF₈₀", "other_starts_relaxed_by_dft_lie_higher_by_eV": [0.0, 0.0, 0.0], "bonded_neighbours_Å": {"La27": "8 F at 2.43 to 2.65, O108 2.78"}, "bonds_that_tie_it_to_the_surface_Å": {"La27": [2.43, 2.44, 2.45, 2.45, 2.47, 2.49, 2.51, 2.65]}, "ligands'_bonds_to_metal_atoms_Å": ["OiPr: O108–La5 2.63, O108–La22 2.51, O108–La27 2.78"], "rise_from_its_starting_place_Å": 0.04, "bader_charges_e": {"La27": 2.38, "O108": -1.25, "sum over the ligands": -0.71}, "gap_eV": {"r²SCAN+rVV10": 5.19, "HSE06-D3(BJ)": 6.86}, "dipole_e_Å": 0.34}, {"state": "the surface with 2 OiPr on its La atom and 2 F fewer", "formula": "La₂₇C₆H₁₄O₂F₇₉", "other_starts_relaxed_by_dft_lie_higher_by_eV": [0.02, 0.04, 0.12], "bonded_neighbours_Å": {"La27": "F97 2.42, F75 2.44, F85 2.47, F83 2.47, F96 2.48, F86 2.50, F84 2.70, O118 2.52, O107 2.78"}, "bonds_that_tie_it_to_the_surface_Å": {"La27": [2.42, 2.44, 2.47, 2.47, 2.48, 2.5, 2.7]}, "ligands'_bonds_to_metal_atoms_Å": ["OiPr: O107–La5 2.64, O107–La22 2.52, O107–La27 2.78", "OiPr: O118–La7 2.61, O118–La19 2.84, O118–La27 2.52"], "rise_from_its_starting_place_Å": 0.04, "bader_charges_e": {"La27": 2.36, "O107": -1.25, "O118": -1.25, "sum over the ligands": -1.44}, "gap_eV": {"r²SCAN+rVV10": 5.11, "HSE06-D3(BJ)": 6.65}, "band_edges_from_the_vacuum_eV": {"r²SCAN+rVV10": {"highest_filled": -6.42, "lowest_empty": -1.31}, "HSE06-D3(BJ)": {"highest_filled": -7.19, "lowest_empty": -0.54}}, "dipole_e_Å": 0.55, "positions_Å": "La5 2.18 5.92 14.46; La7 6.16 -1.10 14.46; La19 8.28 2.30 14.50; La22 6.23 6.01 14.48; La27 4.09 2.39 14.51; F75 4.28 2.14 12.09; F83 3.76 4.47 13.21; F84 1.87 1.42 13.32; F85 4.20 0.06 13.71; F86 1.93 3.52 15.10; F96 6.23 3.58 14.10; F97 2.71 0.84 15.77; O107 4.30 4.91 15.67; C108 4.29 4.75 17.08; C109 2.98 5.25 17.69; C110 5.48 5.47 17.72; H111 4.38 3.68 17.32; H112 2.13 4.70 17.27; H113 2.86 6.32 17.49; H114 2.96 5.10 18.77; H115 5.39 6.55 17.55; H116 6.43 5.12 17.30; H117 5.53 5.29 18.79; O118 5.96 1.20 15.69; C119 6.01 1.17 17.12; C120 7.14 2.07 17.61; C121 6.19 -0.25 17.65; H122 5.06 1.55 17.52; H123 8.12 1.64 17.35; H124 7.07 3.07 17.18; H125 7.13 2.18 18.69; H126 7.14 -0.67 17.29; H127 6.24 -0.25 18.74; H128 5.36 -0.89 17.35"}, {"state": "iPrOH", "formula": "C₃H₈O", "bonded_neighbours_Å": {"H1": "O2 0.96"}, "bader_charges_e": {"H1": 0.55, "O2": -1.11}}, {"state": "HF", "formula": "HF", "bonded_neighbours_Å": {"H1": "F2 0.92"}, "bader_charges_e": {"H1": 0.72, "F2": -0.72}}, {"state": "the surface without its La atom and 3 F", "formula": "La₂₆F₇₈", "other_starts_relaxed_by_dft_lie_higher_by_eV": [0.05, 0.15], "bonded_neighbours_Å": {"F82": "La15 2.37, La26 2.47, La14 2.67", "F73": "La25 2.37, La26 2.58, La24 2.66", "F81": "La5 2.45, La24 2.46, La22 2.61", "F94": "La7 2.43, La19 2.55, La25 2.61", "F84": "La19 2.33, La22 2.37", "F83": "La7 2.31, La14 2.42", "F95": "La14 2.32, La15 2.37", "La15": "8 F at 2.37 to 2.96"}, "gap_eV": {"r²SCAN+rVV10": 6.39, "HSE06-D3(BJ)": 8.53}, "dipole_e_Å": 0.2, "positions_Å": "La15 0.14 2.26 14.46; F73 4.30 2.24 11.92; F81 4.04 4.77 13.41; F82 2.01 1.29 13.35; F83 4.10 -0.75 15.29; F84 -5.83 3.83 15.07; F94 6.53 1.07 13.49; F95 1.17 0.60 15.81"}, {"state": "LaF(OiPr)₂", "formula": "LaC₆H₁₄O₂F", "bonded_neighbours_Å": {"La1": "F2 2.13, O3 2.14, O14 2.14"}, "bader_charges_e": {"La1": 2.15, "F2": -0.76, "O3": -1.26, "O14": -1.26}, "homo_lumo_gap_eV": {"r²SCAN+rVV10": 4.66, "HSE06-D3(BJ)": 5.18}, "positions_Å": "La1 7.96 8.33 9.90; F2 6.71 10.00 10.31; O3 8.92 7.59 11.66; C4 9.76 7.33 12.76; C5 9.57 8.40 13.83; C6 11.21 7.26 12.30; H7 9.48 6.36 13.19; H8 8.52 8.44 14.14; H9 9.85 9.37 13.44; H10 10.18 8.19 14.71; H11 11.52 8.22 11.89; H12 11.33 6.50 11.52; H13 11.88 7.01 13.13; O14 9.43 8.76 8.40; C15 10.58 9.11 7.68; C16 11.10 7.90 6.92; C17 11.63 9.68 8.62; H18 10.31 9.89 6.95; H19 11.39 7.12 7.62; H20 10.33 7.51 6.25; H21 11.98 8.16 6.32; H22 11.93 8.91 9.35; H23 12.52 10.00 8.07; H24 11.24 10.53 9.17"}, {"state": "LaF₃", "formula": "LaF₃", "bonded_neighbours_Å": {"La1": "F2 2.10, F3 2.10, F4 2.10"}, "bader_charges_e": {"La1": 2.24, "F4": -0.75}}]}, "run_times": ["r²SCAN+rVV10 relaxation in our DFT code, with the learned potential PET-MAD choosing the steps, 15 runs (104 to 128 atoms): 36 to 264 s each on 16 vCPUs (AMD EPYC, Intel Xeon).", "r²SCAN+rVV10 single point in our DFT code, with a search for lower electronic states, 15 runs (104 to 128 atoms): 54 to 200 s each on 16 vCPUs (AMD EPYC, AMD EPYC 9755, Intel Xeon).", "search for low forms with the learned potential PET-MAD and D3(BJ), 7 runs (104 to 128 atoms): 1,515 to 3,701 s each on 16 vCPUs (AMD EPYC, Intel Xeon).", "search for low forms with the learned potential PET-MAD and D3(BJ) (108 atoms): 1,878 s on 32 vCPUs (AMD EPYC).", "rev-vdW-DF2 single point in our DFT code, with a search for lower electronic states, 5 runs (104 to 128 atoms): 42 to 147 s each on 16 vCPUs (AMD EPYC, Intel Xeon).", "RPBE single point in our DFT code, with a search for lower electronic states, 5 runs (104 to 128 atoms): 34 to 125 s each on 16 vCPUs (AMD EPYC, Intel Xeon).", "HSE06-D3(BJ) single point in our DFT code, with a search for lower electronic states, 4 runs (104 to 128 atoms): 15 to 18 s each on one H100.", "ωB97M-V single point in our DFT code, with a search for lower electronic states, 3 runs (104 to 108 atoms): 33 to 36 s each on one H200.", "ωB97M-V single point in our DFT code, with a search for lower electronic states, 2 runs (118 to 128 atoms): 42 to 45 s each on one H100.", "search for a molecule's low forms with the learned potential OrbMol-v2, 4 runs (2 to 24 atoms): 16 to 72 s each on 8 vCPUs (AMD EPYC).", "r²SCAN+rVV10 relaxation of a molecule in our DFT code, with the learned potential OrbMol-v2 choosing the steps, 4 runs (2 to 24 atoms): 12 to 120 s each on 16 vCPUs (AMD EPYC, Intel Xeon).", "r²SCAN+rVV10 single point of a molecule in our DFT code, with a search for lower electronic states, 3 runs (2 to 12 atoms): 30 to 40 s each on 8 vCPUs (AMD EPYC).", "rev-vdW-DF2 single point of a molecule in our DFT code, with a search for lower electronic states, 3 runs (2 to 12 atoms): 18 to 24 s each on 8 vCPUs (AMD EPYC).", "RPBE single point of a molecule in our DFT code, with a search for lower electronic states, 3 runs (2 to 12 atoms): 9 to 14 s each on 8 vCPUs (AMD EPYC).", "HSE06-D3(BJ) single point of a molecule in our DFT code, with a search for lower electronic states, 3 runs (2 to 12 atoms): 19 to 32 s each on 8 vCPUs (AMD EPYC).", "a run of our DFT code that needed more memory (12 atoms): 41 s on 8 vCPUs (AMD EPYC).", "ωB97M-V single point of a molecule in our DFT code, with a search for lower electronic states (12 atoms): 16 s on one H200.", "ωB97M-V single point of a molecule in our DFT code, with a search for lower electronic states, 2 runs (2 to 4 atoms): 66 to 84 s each on 8 vCPUs (AMD EPYC).", "r²SCAN+rVV10 single point of a molecule in our DFT code, with a search for lower electronic states (24 atoms): 85 s on 16 vCPUs (Intel Xeon 6975P-C).", "rev-vdW-DF2 single point of a molecule in our DFT code, with a search for lower electronic states (24 atoms): 81 s on 16 vCPUs (Intel Xeon).", "RPBE single point of a molecule in our DFT code, with a search for lower electronic states (24 atoms): 58 s on 16 vCPUs (Intel Xeon).", "HSE06-D3(BJ) single point of a molecule in our DFT code, with a search for lower electronic states (24 atoms): 111 s on 16 vCPUs (Intel Xeon).", "ωB97M-V single point of a molecule in our DFT code, with a search for lower electronic states (24 atoms): 295 s on 16 vCPUs (AMD EPYC 9755).", "HSE06-D3(BJ) single point in our DFT code, with a search for lower electronic states (104 atoms): 16 s on one H200.", "r²SCAN+rVV10 single point of the bulk crystal in our DFT code, with a search for lower electronic states (24 atoms): 11 s on 16 vCPUs (AMD EPYC).", "rev-vdW-DF2 single point of the bulk crystal in our DFT code, with a search for lower electronic states (24 atoms): 9 s on 16 vCPUs (AMD EPYC).", "RPBE single point of the bulk crystal in our DFT code, with a search for lower electronic states (24 atoms): 9 s on 16 vCPUs (AMD EPYC).", "HSE06-D3(BJ) single point of the bulk crystal in our DFT code, with a search for lower electronic states (24 atoms): 364 s on 16 vCPUs (AMD EPYC).", "ωB97M-V single point of the bulk crystal in our DFT code, with a search for lower electronic states (24 atoms): 36 s on one H200."]}